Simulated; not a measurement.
{"formula": "Y2ScSn2", "space_group": "P4/mbm", "property": "a calculation that gave no result", "of": {"calculation": "magnetocrystalline anisotropy", "settings": {"functional": "r2SCAN", "self-consistent": false}}, "method": {"name": "magnetocrystalline anisotropy, for the crystal as relaxed in r²SCAN", "program": "dft"}, "caution": "The crystal's structure or ground state is in some doubt; see the notes after the results.", "structure": {"cell": {"a": 7.75, "c": 4.481}, "sites": [["Y", "4g", 0.1709, 0.6709, 0], ["Sc", "2b", 0, 0, 0.5], ["Sn", "4h", 0.3653, 0.8653, 0.5]], "relaxed_in": "r²SCAN", "starting_structure": "a calculated one from the Alexandria database"}, "ground_state": {"method": "r²SCAN", "program": "dft", "energy_above_hull_meV_per_atom": 61, "magnetic_order": "ferromagnetic", "kind_of_order_is_decided_in_this_method": false}, "notes_on_the_results": {"notes": ["The anisotropy is not settled, since the spins' response to spin–orbit coupling could not be solved.", "The remaining notes are on the crystal's structure and ground state.", "The magnetic order is undecided, since the lowest states are too close to rank with confidence. DFT often gives a metal weak moments that the real one lacks, so this one's may not be real."]}, "run_times": {"this_calculation": ["r²SCAN single point with force-theorem magnetic anisotropy, stopped by an error (10 atoms, 225 k-points, spin-polarised): 43 s on 16 vCPUs (AMD EPYC)."]}}